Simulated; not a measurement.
{"formula": "Ra2ScIrO6", "space_group": "Fm-3m", "property": "magnetic ordering temperature, exchange couplings and magnons", "method": {"name": "r²SCAN linear response, with a classical Monte Carlo", "program": "The DFT code and UppASD 6.0.2"}, "notes": ["These values belong to the calculated collinear order, which may well not be the real one, and another order would have others.", "The spins are turned slightly, with all the electrons free to relax, and the energy is mapped on E = −Σ J e·e over pairs of unit vectors, so a positive J favours parallel spins.", "The Curie–Weiss temperature is much rougher than an ordering temperature, and can have the wrong sign where couplings compete.", "A coupling's neighbours are the number of such pairs that an atom of its first site has, on average.", "The values leave out spin–orbit coupling.", "The remaining notes are on the crystal's structure and ground state.", "Nearly all the compounds of Ra from which the hull is built are copies of like elements' compounds, so a missing competing phase is likelier than usual.", "Without a U, r²SCAN can turn an insulating oxide or halide with moments into a metal.", "The magnetic orders were compared without spin–orbit coupling, which is strong on Ir, and can change which is lowest.", "r²SCAN can give a metal moments that are too large, or that the real one lacks, and can choose the wrong order."], "caution": "Some of these results are doubtful; see the notes after them.", "structure": {"cell": {"a": 8.246}, "sites": [["Ra", "8c", 0.25, 0.25, 0.25], ["Sc", "4a", 0, 0, 0], ["Ir", "4b", 0.5, 0.5, 0.5], ["O", "24e", 0.2584, 0, 0]], "relaxed_in": "r²SCAN", "starting_structure": "a guess, made by putting other elements into another crystal's structure, with its cell estimated from like compounds, by learned potentials and a fit to DFT's volumes"}, "values": {"curie_temperature_K": 257, "mean_field_temperature_K": 338, "curie_weiss_temperature_K": 338, "model_keeps_the_order": true, "magnon_bandwidth_meV": 123, "spin_wave_stiffness_meV_Å2": 399, "exchange_stiffness_pJ_per_m": 2.3, "mean_spins_with_what_they_induce_μB": {"Ir": 2.0}, "chief_couplings": [{"pair": "Ir–Ir", "distance_Å": 5.83, "neighbours": 12, "J_meV": 8.1}, {"pair": "Ir–Ir", "distance_Å": 8.25, "neighbours": 6, "J_meV": -0.7}, {"pair": "Ir–Ir", "distance_Å": 10.1, "neighbours": 24, "J_meV": -0.2}]}, "ground_state": {"method": "r²SCAN", "program": "dft", "energy_above_hull_meV_per_atom": 0, "magnetic_order": "ferromagnetic"}, "notes_on_the_results": {"notes": ["An oxide or a halide without a gap is often a false metal, whose couplings can be far from the real crystal's.", "In this calculation it is a metal. The moment on O (0.15 μB) counts as induced, and not as a spin. Induced moments are by Hirshfeld's partitioning.", "All of one atom's couplings add up to: Ir +87.4 meV. The model fades them out between 12 and 24 Å, and each sum is of the faded ones, though the chief couplings are given whole.", "In the model this order is stable against every small turn, so no spiral, canting or other order lies lower.", "The magnons are from linear spin-wave theory without anisotropy. The higher magnons would be broadened by the electrons' spin flips.", "The response is on a k-mesh of 729 points, with a smearing of 0.1 eV.", "A metal's distant couplings converge slowly. In our test on 142 metals of up to 16 atoms, by the force theorem, a k-mesh 1.5 times as fine, with the couplings faded out by 36 Å, changed the mean-field temperature by a median 1%. It changed those stiffnesses and magnon speeds that we would give as values by a median 3%, and one in ten by over 14%, and it reversed the order's stability against small turns in 9 of the metals.", "The remaining notes are on the crystal's structure and ground state.", "The Ir ions lie on a symmetry axis and, by a rough count from the net moment, may have their d level partly filled. Uniform strains that split it led to no clearly lower state, but no run started from a Jahn–Teller distortion that alternates from ion to ion. So r²SCAN could have missed a gap that needs such a distortion, or an order of the orbitals or charges.", "By the formula's charges, its Ir has four 5d electrons, and in an octahedron spin–orbit coupling usually leaves such an ion with no moment (J = 0). So the real crystal may well have no moments on Ir, and no order of them. In our tests K₂OsBr₆ and Ba₂YIrO₆ kept their moments even with the coupling, though both are really non-magnetic (Warzanowski et al., doi:10.1103/PhysRevB.108.125120, 2023; and Hammerath et al., arXiv:1707.06027, 2017)."]}, "run_times": {"this_property": ["r²SCAN single point (10 atoms, 5×5×5 k-mesh, spin-polarised, light settings): 19 s on 4 vCPUs (Intel Xeon).", "r²SCAN single point with exchange couplings (10 atoms, 9×9×9 k-mesh, spin-polarised): 2.5 min on 4 vCPUs (Intel Xeon).", "UppASD, classical Heisenberg Monte Carlo temperature scan with the model's ground state and spin waves (1 spin and 190 couplings per cell, supercells of some thousands of spins): 1.9 min on 2 vCPUs (Intel Xeon).", "Together these used 15 vCPU-minutes."]}}